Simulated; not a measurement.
{"title": "Later ligand exchange, on amorphous InGaZnO₄ with 6.9 OH per nm²: first MoO₂Cl₂ binds at O–H and loses Cl as HCl; and in this step the grafted group loses Cl as HCl to another O–H", "sort": "later ligand exchange", "process": "Steps of this sort occur in a precursor's half-cycle of atomic layer deposition. These molecules and this surface are one of many combinations that were calculated for comparison, and need not be a working process.", "equation": "O–H* + O–MoO₂Cl* → (O)₂MoO₂* + HCl", "notation": "A star marks what is bound to the surface. The atoms before a grafted atom count the surface's hydrogens that its ligands have taken, and it may be bonded to more.", "surface": "amorphous InGaZnO₄ with 6.9 OH per nm², carrying the product of O–H* + MoO₂Cl₂ → O–MoO₂Cl* + HCl. Its Mo atom is bonded to one O and one OH of the face's own", "molecules": ["MoO₂Cl₂, dichlorodioxomolybdenum", "HCl, hydrogen chloride"], "series": [{"series": "on several surfaces: first MoO₂Cl₂ binds at X–H and loses Cl as HCl; and in this step the grafted group loses Cl as HCl to another X–H", "what_changes": "the surface", "here": "amorphous InGaZnO₄ with 6.9 OH per nm²"}, {"series": "on amorphous InGaZnO₄ with 6.9 OH per nm²: first a precursor of Mo binds at O–H and loses Cl as HCl; and in this step the grafted group loses Cl as HCl to another O–H", "what_changes": "the rest of the precursor", "here": "MoO₂Cl₂"}, {"series": "on amorphous InGaZnO₄ with 6.9 OH per nm²: MoO₂Cl₂ loses one Cl after another, the first as it arrives from the gas", "what_changes": "the number of ligands already lost", "here": 1}], "method": {"slab": "The slab was cut from a glass that the learned potential PET-MAD-S 1.6 quenched from the melt, and that r²SCAN+rVV10 relaxed to zero stress. Its lower part is held, and carries three split water molecules. That potential placed the water, and annealed the slab, and r²SCAN+rVV10 then chose among several forms. This is one patch of 1.2 nm² of one glass, whose sites differ from each other and from other patches'. For this record DFT relaxed all but the 49 held atoms of the slab's 108 (Ga₁₂In₁₂MoZn₁₂H₁₃O₅₇Cl), in a periodic cell of 10.83 by 10.76 Å at 88° (1.16 nm²) that is 25 Å high.", "dft": "Plane-wave PAW DFT in our DFT code, with a cutoff of 540 eV (around which the plane waves fade out), the Γ point alone, Gaussian smearing of 0.01 eV and a dipole correction. Each gas is one molecule in a box, at the same cutoff. Structures were converged on r²SCAN+rVV10's own forces, to 0.03 eV/Å unless a doubt says otherwise, by our optimiser, in which a learned potential only chooses the next point. Each energy is then a single point with a search for lower electronic states, magnetic ones included. The values in HSE06-D3(BJ), rev-vdW-DF2, RPBE and ωB97M-V are such single points on r²SCAN+rVV10's structures, and not those methods' own minima or saddles. RPBE has no dispersion term, so can put a state that dispersion binds, as it does a large adsorbed molecule, far too high.", "search": "Paths were searched with the potential PET-MAD (PET-MAD-S 1.6, learned from r²SCAN without spin), with D3(BJ) added. From 9 choices of reacting atoms it relaxed 199 poses with the bonds half made, tried to climb from 32 of them to saddles, and drove the bonds from 20 other starts, and found 19 paths, repeats included. The choices were of these sorts: at an OH bonded to one Ga and one Mo, with that group's own hydrogen; at an OH bonded to two Zn, with that group's own hydrogen; at an OH bonded to one Ga and one In, with that group's own hydrogen; at an OH bonded to one Ga and one In, with the proton of a neighbour, an OH bonded to two Zn; at an OH bonded to one Ga and one In, with the proton of a neighbour, an OH bonded to one Ga and one In; at an OH bonded to one Ga and one Mo, with the proton of a neighbour, an OH bonded to two Zn; at an OH bonded to two Zn, with the proton of a neighbour, an OH bonded to one Ga and one In. A second learned potential made 156 further searches for saddles. The path that is given began as the second potential's proposal. 5 of the lowest paths were then tried in DFT. The record gives one that runs downhill from the gas if there is one, and otherwise the lowest, preferring those without side reactions. Each saddle has a negative curvature in DFT, and was followed down on both sides. A lower path, or another reaction altogether, may exist.", "zero_point_terms": "They are harmonic, from the vibrations of 8 atoms at and around the reacting bonds, with all the others held. Each is for r²SCAN+rVV10's own states, and needn't suit a method whose value is between others."}, "known_errors": ["This sort of step missed our check against measurements. Against 4 measured apparent activation energies, of silanes with silica's OH and of water with Al–CH₃, with zero-point terms added, r²SCAN+rVV10 was off by 0.27 eV on average (31% of their mean size), and too low in 2. On the same structures the error was 0.26 eV (30%) in HSE06-D3(BJ), 0.28 eV (33%) in rev-vdW-DF2, 0.48 eV (56%) in RPBE. Of 5 differences over 0.3 eV between those cases, r²SCAN+rVV10 had the right sign in 3, and was off by 0.45 eV (55%) on average. One reference was measured in supercritical CO₂, and one is our slope through two measured rates. No barrier of a metal precursor, or on a nitride, was checked. As a rough test of energies, one molecule's ligand exchanges in r²SCAN+rVV10 released this share of a whole cycle's measured heat, which includes the film's condensation: 72% for Al₂O₃.", "In 97 random steps of this kind, searched with one potential, a second search with twice the tries found a path more than 0.1 eV lower, or one with no barrier, in 16, where barriers averaged 0.9 eV. Three slower ones hadn't ended, and neither search can find a mechanism that wasn't among its routes.", "On our structures, mostly of non-metals, VASP's single points repeated 133 of r²SCAN+rVV10's barriers to 0.008 eV on average (1% of their mean size), and 159 reaction energies to 0.012 eV (1%). A finer k-mesh moved such values by under 0.01 eV on average (under 1%), and by 0.17 eV at most.", "Energies are electronic ones, extrapolated to no smearing, with no zero-point, thermal or entropy terms and no spin–orbit coupling. They hold for this slab and coverage, and the slab's size wasn't varied for this case."], "reacting_bonds": {"site_and_mechanism": "at an OH bonded to one Ga and one Mo, with that group's own hydrogen", "bonds_to_form": ["H101–Cl108"], "bonds_to_break": ["O97–H101"], "bonds_free_to_break_or_stay": ["Mo105–Cl108"]}, "outcome": "One saddle was found on the path. The path's largest rise is from the surface before the step to the products apart.", "values": [{"quantity": "barrier", "definition": "The energy of the saddle less that of the surface before the step. The path itself starts 0.12 eV above the latter, and no barrier between those two was calculated.", "eV": {"r²SCAN+rVV10": 0.66, "HSE06-D3(BJ)": 0.59, "rev-vdW-DF2": 0.55, "RPBE": 0.34, "ωB97M-V": 0.76}, "agreement": "The slab's 4 methods with dispersion span 0.21 eV, or 32% of r²SCAN+rVV10's value.", "zero_point_term_to_add_eV": {"r²SCAN+rVV10": -0.07}}, {"quantity": "reverse barrier", "definition": "The energy of the saddle less that of the path's end.", "eV": {"r²SCAN+rVV10": 0.12, "HSE06-D3(BJ)": 0.13, "rev-vdW-DF2": 0.14, "RPBE": 0.11, "ωB97M-V": 0.19}, "agreement": "The slab's 4 methods with dispersion span 0.07 eV, or 58% of r²SCAN+rVV10's value.", "zero_point_term_to_add_eV": {"r²SCAN+rVV10": 0.02}}, {"quantity": "largest rise", "definition": "Each method's own largest rise from one state to a later one, between the reactants and the products, among the states that it calculated. In r²SCAN+rVV10 it's from the surface before the step to the products apart.", "eV": {"r²SCAN+rVV10": 1.03, "HSE06-D3(BJ)": 0.95, "rev-vdW-DF2": 0.82, "RPBE": 0.34, "ωB97M-V": 0.99}, "agreement": "The slab's 4 methods with dispersion span 0.21 eV, or 20% of r²SCAN+rVV10's value.", "zero_point_term_to_add_eV": {"r²SCAN+rVV10": -0.14}}, {"quantity": "reaction energy", "definition": "The energy of the products apart less that of the surface before the step. It's negative where the step releases energy. The surface after was relaxed from this path's end, and may not be in its lowest form.", "eV": {"r²SCAN+rVV10": 1.03, "HSE06-D3(BJ)": 0.95, "rev-vdW-DF2": 0.82, "RPBE": 0.19, "ωB97M-V": 0.99}, "agreement": "The slab's 4 methods with dispersion agree on the sign, and span 0.21 eV, or 20% of r²SCAN+rVV10's value. RPBE, without dispersion, has the same sign as r²SCAN+rVV10.", "zero_point_term_to_add_eV": {"r²SCAN+rVV10": -0.14}}, {"quantity": "reaction energy before anything leaves", "definition": "The energy of the path's end less that of the surface before the step.", "eV": {"r²SCAN+rVV10": 0.54, "HSE06-D3(BJ)": 0.46, "rev-vdW-DF2": 0.41, "RPBE": 0.23, "ωB97M-V": 0.57}, "agreement": "The slab's 4 methods with dispersion agree on the sign, and span 0.16 eV, or 30% of r²SCAN+rVV10's value. RPBE, without dispersion, has the same sign as r²SCAN+rVV10.", "zero_point_term_to_add_eV": {"r²SCAN+rVV10": -0.1}}, {"quantity": "desorption energy of what leaves", "definition": "The energy of the products apart less that of the path's end. It includes the surface's relaxation afterwards, and no barrier to it was searched for.", "eV": {"r²SCAN+rVV10": 0.49, "HSE06-D3(BJ)": 0.49, "rev-vdW-DF2": 0.41, "RPBE": -0.04, "ωB97M-V": 0.41}, "agreement": "The slab's 4 methods with dispersion agree on the sign, and span 0.08 eV, or 16% of r²SCAN+rVV10's value. RPBE, without dispersion, has the opposite sign to r²SCAN+rVV10.", "zero_point_term_to_add_eV": {"r²SCAN+rVV10": -0.05}}], "rate_constants": {"about": "log₁₀ of rates in s⁻¹ over one saddle at one site, by harmonic transition-state theory. Each takes its method's energies, and r²SCAN+rVV10's quantum vibrations of the atoms that the zero-point terms cover, with those under 50 cm⁻¹ raised to that. The spread is that of the methods with dispersion. It isn't the whole error, since tunnelling, other paths, anharmonic motion and the other atoms' entropy are left out. None is given where a barrier is too low for the theory, or from a molecule that the method binds by under 3kT. They haven't been checked against measurements, and aren't rates of growth or etching.", "tables": [{"of": "From the surface before the step over the saddle. The products lie above this saddle, so the whole step can be far slower.", "rates": [{"celsius": 100, "log10_per_second": {"r²SCAN+rVV10": 4.6, "HSE06-D3(BJ)": 5.4, "rev-vdW-DF2": 6.0, "RPBE": 8.8, "ωB97M-V": 3.2}, "spread_in_decades": 2.8}, {"celsius": 200, "log10_per_second": {"r²SCAN+rVV10": 6.2, "HSE06-D3(BJ)": 6.9, "rev-vdW-DF2": 7.4, "RPBE": 9.5, "ωB97M-V": 5.1}, "spread_in_decades": 2.3}, {"celsius": 300, "log10_per_second": {"r²SCAN+rVV10": 7.3, "HSE06-D3(BJ)": 7.8, "rev-vdW-DF2": 8.2, "RPBE": 10.0, "ωB97M-V": 6.4}, "spread_in_decades": 1.8}, {"celsius": 400, "log10_per_second": {"r²SCAN+rVV10": 8.0, "HSE06-D3(BJ)": 8.5, "rev-vdW-DF2": 8.8, "RPBE": 10.4, "ωB97M-V": 7.3}, "spread_in_decades": 1.5}]}, {"of": "Backwards from the path's end over the saddle. The molecule can desorb instead, so this doesn't rank gases by how readily they react.", "rates": [{"celsius": 100, "log10_per_second": {"r²SCAN+rVV10": 10.0, "HSE06-D3(BJ)": 9.9, "rev-vdW-DF2": 9.7, "RPBE": null, "ωB97M-V": 9.1}, "spread_in_decades": 0.9}, {"celsius": 200, "log10_per_second": {"r²SCAN+rVV10": 10.4, "HSE06-D3(BJ)": 10.3, "rev-vdW-DF2": 10.1, "RPBE": null, "ωB97M-V": 9.7}, "spread_in_decades": 0.7}, {"celsius": 300, "log10_per_second": {"r²SCAN+rVV10": 10.6, "HSE06-D3(BJ)": 10.6, "rev-vdW-DF2": 10.4, "RPBE": null, "ωB97M-V": 10.1}, "spread_in_decades": 0.5}, {"celsius": 400, "log10_per_second": {"r²SCAN+rVV10": 10.8, "HSE06-D3(BJ)": 10.7, "rev-vdW-DF2": 10.6, "RPBE": null, "ωB97M-V": 10.3}, "spread_in_decades": 0.5}]}]}, "notes": ["A separate search over sites and conformers found no product of this equation alone that lies more than 0.05 eV below this path's."], "states": {"about": "All of these are r²SCAN+rVV10's, unless a key names another method. An atom's number is its place in the cell, and a bonded neighbour is any atom within about 1.3 times the sum of the covalent radii, which at a saddle can be a mere contact. Energies count from the surface before the step, with any arriving gas far away. An imaginary wavenumber is from DFT's curvature along a direction that the optimiser's model gave, so its size is a lower limit. Stiff vibrations are the harmonic ones above 1300 cm⁻¹, of the atoms around the reacting bonds alone. A slab's gap and edges are those of the whole thin slab at its k-points, surface states and underside included, so they aren't the material's own. Where a molecule has no bound empty level, its LUMO is a state of its box. The dipole is the whole cell's, and is positive where its positive end is on top.", "in_order": [{"state": "the surface before the step", "is": "a minimum", "energy_eV": 0.0, "lengths_Å": {"H101–Cl108": 2.79, "O97–H101": 0.96, "Mo105–Cl108": 2.34}, "stiff_vibrations_per_cm": [3844], "bonded_neighbours_Å": {"O97": "H101 0.96, Ga83 1.85, Mo105 2.39", "H101": "O97 0.96", "Mo105": "O107 1.70, O106 1.71, O66 1.83, O97 2.39, Cl108 2.34", "Cl108": "Mo105 2.34"}, "bader_charges_e": {"O97": -1.26, "H101": 0.59, "Mo105": 2.64, "Cl108": -0.57}, "gap_eV": {"r²SCAN+rVV10": 1.99, "HSE06-D3(BJ)": 3.14}, "band_edges_from_the_vacuum_eV": {"r²SCAN+rVV10": {"highest_filled": -6.12, "lowest_empty": -4.13}, "HSE06-D3(BJ)": {"highest_filled": -6.93, "lowest_empty": -3.78}}, "dipole_e_Å": -0.44}, {"state": "the path's start", "is": "a minimum", "energy_eV": 0.12, "lengths_Å": {"H101–Cl108": 2.32, "O97–H101": 0.97, "Mo105–Cl108": 2.47}}, {"state": "the saddle", "is": "a saddle", "energy_eV": 0.66, "lengths_Å": {"H101–Cl108": 1.72, "O97–H101": 1.08, "Mo105–Cl108": 3.5}, "angles_deg": {"O97–H101–Cl108": 159, "Mo105–Cl108–H101": 42}, "imaginary_wavenumber_per_cm": 46, "stiff_vibrations_per_cm": [1912], "bonded_neighbours_Å": {"O97": "H101 1.08, Ga83 1.92, Mo105 1.97", "H101": "O97 1.08", "Mo105": "O106 1.68, O107 1.71, O66 1.82, O97 1.97", "Cl108": "none"}, "bader_charges_e": {"O97": -1.25, "H101": 0.6, "Mo105": 2.67, "Cl108": -0.7}, "gap_eV": {"r²SCAN+rVV10": 1.84, "HSE06-D3(BJ)": 2.98}, "dipole_e_Å": -0.97}, {"state": "the path's end", "is": "a minimum", "energy_eV": 0.54, "lengths_Å": {"H101–Cl108": 1.34, "O97–H101": 1.59, "Mo105–Cl108": 4.46}, "stiff_vibrations_per_cm": [2138], "bonded_neighbours_Å": {"O97": "Mo105 1.87, Ga83 1.89", "H101": "Cl108 1.34", "Mo105": "O106 1.69, O107 1.72, O66 1.84, O97 1.87", "Cl108": "H101 1.34"}, "bader_charges_e": {"O97": -1.19, "H101": 0.42, "Mo105": 2.68, "Cl108": -0.46}, "gap_eV": {"r²SCAN+rVV10": 1.95, "HSE06-D3(BJ)": 3.08}, "dipole_e_Å": -0.82}, {"state": "the surface after the step", "is": "a minimum", "bonded_neighbours_Å": {"O97": "Mo105 1.85, Ga83 1.86", "Mo105": "O106 1.69, O107 1.73, O66 1.84, O97 1.85"}, "bader_charges_e": {"O97": -1.16, "Mo105": 2.68}, "gap_eV": {"r²SCAN+rVV10": 2.01, "HSE06-D3(BJ)": 3.14}, "band_edges_from_the_vacuum_eV": {"r²SCAN+rVV10": {"highest_filled": -6.62, "lowest_empty": -4.62}, "HSE06-D3(BJ)": {"highest_filled": -7.43, "lowest_empty": -4.29}}, "dipole_e_Å": -0.75}, {"state": "the leaving gas", "is": "a molecule of HCl", "lengths_Å": {"H101–Cl108": 1.28}, "stiff_vibrations_per_cm": [2971], "bonded_neighbours_Å": {"H101": "Cl108 1.28", "Cl108": "H101 1.28"}, "bader_charges_e": {"H101": 0.29, "Cl108": -0.29}, "homo_lumo_gap_eV": {"r²SCAN+rVV10": 7.77, "HSE06-D3(BJ)": 8.29}}]}, "structures": {"about": "Positions in Å of the reacting groups and the atoms that hold them, with the vacuum along +z. The slab is periodic in its plane, so two bonded atoms may be printed a cell apart. The minima and saddles are r²SCAN+rVV10's.", "the path's start": "O66 7.00 6.24 17.33; Ga83 7.08 9.12 15.53; O97 6.19 8.74 17.14; H101 5.67 9.46 17.51; Mo105 5.37 6.86 17.92; O106 5.33 6.20 19.46; O107 4.24 6.00 16.95; Cl108 3.82 8.63 18.64", "the saddle": "O66 7.23 6.04 17.64; Ga83 7.03 9.13 15.57; O97 6.02 8.71 17.14; H101 5.28 9.36 17.58; Mo105 5.62 6.88 17.77; O106 5.09 6.78 19.35; O107 4.48 6.07 16.78; Cl108 3.83 9.83 18.40", "the path's end": "O66 7.22 6.13 17.73; Ga83 7.00 9.13 15.56; O97 5.88 8.73 17.03; H101 5.33 10.13 17.53; Mo105 5.59 6.99 17.66; O106 4.88 7.07 19.18; O107 4.53 6.12 16.61; Cl108 4.90 11.39 17.70"}, "run_times": ["search for the lowest product with the learned potential PET-MAD and D3(BJ), 2 runs (108 to 110 atoms): 606 to 740 s each on 16 vCPUs (AMD EPYC).", "first guesses at the step's saddles with the learned potential PET-MAD and D3(BJ), 2 runs (108 to 110 atoms): 501 to 550 s each on 16 vCPUs (AMD EPYC, Intel Xeon).", "relaxations with a learned potential, and not DFT, 2 runs (106 to 108 atoms): 19 to 46 s each on one shared H100.", "checks of the proposed structures with the learned potential PET-MAD and D3(BJ), 3 runs (108 to 110 atoms): 43 to 102 s each on 8 vCPUs (AMD EPYC, Intel Xeon).", "r²SCAN+rVV10 relaxation in our DFT code, with the learned potential PET-MAD choosing the steps, 9 runs (105 to 108 atoms): 50 to 170 s each on 16 vCPUs (AMD EPYC, Intel Xeon).", "r²SCAN+rVV10 single point in our DFT code, with a search for lower electronic states, 14 runs (105 to 108 atoms): 55 to 236 s each on 16 vCPUs (AMD EPYC, Intel Xeon).", "r²SCAN+rVV10 relaxation of a molecule in our DFT code, with the learned potential PET-MAD choosing the steps, 2 runs (2 to 5 atoms): 17 to 31 s each on 8 vCPUs (AMD EPYC, Intel Xeon).", "r²SCAN+rVV10 single point of a molecule in our DFT code, with a search for lower electronic states, 2 runs (2 to 5 atoms): 25 to 49 s each on 8 vCPUs (AMD EPYC, Intel Xeon).", "search for the step's paths with the learned potential PET-MAD and D3(BJ) (108 atoms): 4,016 s on 16 vCPUs (Intel Xeon).", "searches for saddles and their ends with a learned potential, and not DFT, 3 runs (108 atoms): 38 to 273 s each on one shared H100.", "turning groups about their bonds, with no energies: 4 s on 4 vCPUs (AMD EPYC).", "r²SCAN+rVV10 search for saddles and their ends in our DFT code, with the learned potential PET-MAD choosing the steps (108 atoms): 2,981 s on 16 vCPUs (Intel Xeon).", "rev-vdW-DF2 single point of a molecule in our DFT code, with a search for lower electronic states (2 atoms): 16 s on 8 vCPUs (Intel Xeon).", "RPBE single point of a molecule in our DFT code, with a search for lower electronic states (2 atoms): 8 s on 8 vCPUs (Intel Xeon).", "HSE06-D3(BJ) single point of a molecule in our DFT code, with a search for lower electronic states (2 atoms): 29 s on 8 vCPUs (Intel Xeon).", "ωB97M-V single point of a molecule in our DFT code, with a search for lower electronic states (2 atoms): 46 s on 8 vCPUs (Intel Xeon).", "rev-vdW-DF2 single point in our DFT code, with a search for lower electronic states (108 atoms): 78 s on 16 vCPUs (Intel Xeon).", "RPBE single point in our DFT code, with a search for lower electronic states (108 atoms): 47 s on 16 vCPUs (Intel Xeon).", "HSE06-D3(BJ) single point in our DFT code, with a search for lower electronic states (108 atoms): 353 s on 16 vCPUs (AMD EPYC).", "ωB97M-V single point in our DFT code, with a search for lower electronic states (108 atoms): 1,426 s on 16 vCPUs (Intel Xeon).", "rev-vdW-DF2 single points on 3 structures in our DFT code, with a search for lower electronic states (108 atoms): 149 s on 16 vCPUs (Intel Xeon).", "RPBE single points on 3 structures in our DFT code, with a search for lower electronic states (108 atoms): 143 s on 16 vCPUs (Intel Xeon).", "HSE06-D3(BJ) single points on 3 structures in our DFT code, with a search for lower electronic states (108 atoms): 745 s on 16 vCPUs (Intel Xeon).", "ωB97M-V single points on 3 structures in our DFT code, with a search for lower electronic states (108 atoms): 2,565 s on 16 vCPUs (Intel Xeon).", "r²SCAN+rVV10 force constants by finite differences in our DFT code, 4 runs (106 to 108 atoms): 339 to 762 s each on 16 vCPUs (AMD EPYC 9R45, Intel Xeon).", "r²SCAN+rVV10 force constants by finite differences in our DFT code (2 atoms): 34 s on 8 vCPUs (Intel Xeon)."]}